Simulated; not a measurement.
{"material": "amorphous Si₅₆Mg₃₉Ti₅ oxide", "family": "silicate glasses and oxynitrides", "design": {"base": "Si", "second": "Ti", "second_percent": 5, "third": "Mg", "third_percent": 39, "fourth": null, "fourth_percent": 0, "nitrogen": 0}, "nominal_atomic_percent": {"Mg": 14.94, "O": 61.69, "Si": 21.46, "Ti": 1.92}, "method": "One cell of this glass, which learned potentials quenched from the melt and DFT then relaxed. One cell's values scatter about the glass's. Springs kept the hot anions from pairing. So fast a quench leaves more disorder than a real glass has, and the composition may really crystallise or unmix. VASP then calculated the cells in r²SCAN+rVV10 at one k-point, without spin. A cell counts as relaxed if no force is over 0.15 eV/Å. A learned potential proposes how the ions follow a strain or a field, and directions in which it slides are pinned. That can leave one cell's modulus a fifth too high. The moduli are Voigt's averages, an upper bound. Neighbours are counted within 1.32 times the cation's usual distance to its three nearest anions, and their means are over the cations. The mean bond length averages each kind of bond's median. The formation energy is from the elements' crystals and molecules, whose runs had their own cutoff and k-meshes, with no correction. The electrons' responses are plain r²SCAN's. The spectrum is of independent electrons on a finer mesh, with the empty bands raised by HSE06's shift. Tauc's line is fitted where α is 30,000 to 200,000 per cm, and no gap is given where it ends well below the cells' lowest transitions. The index is at 633 nm, from ε∞ in a finite field, with that spectrum's dispersion.", "check_against_measurements": {"summary": "Against measurements on dense films and bulk glasses of oxides and oxynitrides, this method's mean error, and its root-mean-square error in a change, were: density 1% low and 5% (45 cases); Young's modulus 18% low and 21% (29 cases); index 1% high and 3% (34 cases); dielectric constant κ 3% low and 37% (76 cases); Tauc gap 13% low and 23% (31 cases, and 1 with no value). Over amorphous materials of all sorts, they were 1% high and 2% for 50 bond lengths, and 1% high and 13% for 53 coordination numbers. No formation energy or thermal conductivity was compared.", "properties": {"density": {"bar": "met", "least_change_taken_as_resolved": "12%"}, "Young's modulus": {"bar": "missed, with an error in a change of 21% (23% among films), against a bar of 11% and 64% for predicting no change", "least_change_taken_as_resolved": "26%"}, "refractive index": {"bar": "missed, with an error in a change of 4.1% among films, against a bar of 3.5% and 19% for predicting no change", "least_change_taken_as_resolved": "7%"}, "dielectric constant κ": {"bar": "missed, with an error in a change of 37% (45% among films), against a bar of 15% and 90% for predicting no change", "least_change_taken_as_resolved": "57%"}, "Tauc gap": {"bar": "missed, with an error in a change of 23%, against a bar of 9% and 39% for predicting no change", "least_change_taken_as_resolved": "26%"}, "mean bond length": {"bar": "missed, with an error in a change of 2.7% among films, against a bar of 2% and 22% for predicting no change", "least_change_taken_as_resolved": "4%"}, "mean coordination number": {"bar": "missed, with an error in a change of 13% (15% among films), against a bar of 10% and 69% for predicting no change", "least_change_taken_as_resolved": "17%"}}}, "atoms_in_the_cell": {"Mg": 15, "O": 63, "Si": 22, "Ti": 2}, "density_g_per_cm3": 2.681, "youngs_modulus_gpa": 75.86, "mean_coordination": 4.359, "mean_bond_length_angstrom": 1.81, "formation_energy_ev_per_atom": -3.001, "bulk_modulus_gpa": 46.319, "shear_modulus_gpa": 30.912, "failures": [], "structure_from_the_learned_potential": {"cubic_cell_side_angstrom": 11.06, "positions_angstrom": {"Mg": [[0.874, 8.543, 10.898], [2.493, 8.282, 4.99], [7.36, 8.576, 7.096], [10.731, 0.76, 7.179], [9.376, 2.24, 9.971], [8.436, 3.476, 3.735], [8.895, 8.532, 2.052], [1.879, 3.982, 3.093], [4.882, 4.506, 2.569], [6.145, 7.93, 10.035], [7.563, 5.777, 1.797], [0.016, 3.236, 5.296], [8.253, 10.807, 4.285], [8.43, 5.076, 9.278], [5.457, 6.838, 4.796]], "O": [[5.61, 8.107, 8.107], [0.658, 2.411, 6.887], [9.607, 8.398, 7.043], [0.525, 4.843, 1.237], [0.8, 10.1, 7.024], [1.446, 0.977, 0.147], [7.614, 1.615, 6.853], [10.786, 7.951, 2.341], [2.471, 7.829, 3.071], [10.247, 2.495, 1.138], [4.721, 5.096, 5.211], [9.977, 11.025, 5.56], [2.98, 5.108, 1.745], [0.354, 2.67, 3.451], [9.18, 3.308, 5.594], [4.127, 7.781, 5.893], [7.907, 9.034, 9.455], [9.662, 6.297, 4.858], [4.96, 6.585, 2.878], [5.502, 2.517, 5.233], [5.25, 0.625, 1.946], [0.82, 7.56, 5.683], [4.506, 4.507, 9.823], [6.608, 10.938, 8.593], [3.039, 2.027, 6.166], [7.361, 10.035, 2.501], [10.791, 1.064, 9.135], [0.981, 9.543, 4.13], [4.829, 6.881, 0.058], [2.297, 1.416, 8.695], [10.077, 8.916, 10.945], [7.237, 7.316, 5.591], [5.069, 0.545, 6.805], [0.893, 4.937, 4.869], [4.193, 0.527, 4.317], [10.713, 5.891, 7.179], [3.818, 2.85, 2.923], [9.494, 4.248, 10.633], [8.719, 3.407, 8.318], [6.936, 4.202, 6.504], [9.164, 8.869, 4.416], [1.523, 9.615, 1.408], [1.487, 10.112, 9.579], [8.026, 7.415, 0.462], [7.238, 10.268, 6.059], [3.53, 6.381, 8.21], [2.602, 0.675, 2.393], [8.933, 1.564, 3.343], [8.311, 0.69, 10.45], [6.078, 4.741, 0.972], [3.048, 8.898, 7.882], [9.086, 4.58, 2.212], [4.807, 9.079, 1.845], [11.005, 0.315, 2.249], [2.029, 7.162, 0.545], [6.681, 4.267, 3.767], [0.668, 7.942, 8.664], [6.736, 5.916, 9.7], [6.289, 10.035, 0.022], [2.016, 5.066, 10.122], [7.878, 7.141, 3.077], [2.699, 3.913, 7.916], [9.401, 6.906, 9.206]], "Si": [[2.166, 2.474, 7.446], [1.534, 9.26, 8.174], [1.894, 5.554, 0.614], [3.196, 4.997, 8.995], [8.15, 3.161, 6.838], [10.353, 1.751, 2.612], [4.156, 7.732, 7.517], [8.919, 8.048, 10.348], [1.073, 8.644, 2.735], [8.461, 7.344, 4.538], [7.369, 10.613, 9.967], [0.066, 6.126, 5.559], [5.546, 5.424, 10.676], [6.652, 0.332, 7.047], [5.92, 4.079, 5.214], [1.201, 0.698, 9.65], [10.397, 7.294, 7.927], [5.978, 10.226, 1.673], [10.096, 4.142, 1.044], [4.03, 1.251, 2.853], [1.388, 0.171, 1.541], [4.418, 1.418, 5.636]], "Ti": [[3.946, 7.454, 1.767], [10.66, 9.404, 5.485]]}}, "structure_relaxed_by_dft": {"cubic_cell_side_angstrom": 10.891, "positions_angstrom": {"Mg": [[0.892, 8.428, 10.701], [2.533, 8.15, 4.895], [7.36, 8.397, 7.053], [10.472, 0.76, 7.202], [9.188, 2.168, 9.923], [8.146, 3.396, 3.634], [8.75, 8.477, 2.021], [1.845, 3.923, 3.013], [4.84, 4.354, 2.457], [6.064, 7.827, 9.92], [7.426, 5.779, 1.623], [10.882, 3.132, 5.181], [8.076, 10.668, 4.249], [8.324, 4.928, 8.951], [5.532, 6.929, 4.589]], "O": [[5.612, 8.035, 8.008], [0.477, 2.445, 6.899], [9.535, 8.28, 6.921], [0.523, 4.735, 1.163], [0.794, 10.006, 6.971], [1.547, 0.983, 0.32], [7.317, 1.629, 6.319], [10.591, 7.71, 2.284], [2.43, 7.543, 3.031], [10.031, 2.432, 1.063], [4.678, 5.374, 5.272], [9.823, 0.035, 5.501], [2.986, 5.011, 1.604], [0.321, 2.597, 3.34], [9.009, 3.352, 5.428], [4.232, 7.921, 5.72], [7.84, 8.979, 9.238], [9.653, 6.202, 4.723], [4.981, 6.394, 2.729], [4.842, 2.829, 5.778], [5.077, 0.627, 1.798], [0.926, 7.424, 5.697], [4.466, 4.362, 9.509], [6.748, 0.202, 8.474], [2.661, 1.558, 6.098], [7.18, 9.877, 2.451], [10.61, 0.992, 9.158], [0.991, 9.336, 4.059], [4.741, 6.696, 10.866], [2.238, 1.544, 8.715], [9.937, 8.816, 10.817], [7.259, 7.164, 5.56], [4.92, 0.434, 6.8], [0.992, 4.793, 4.792], [4.477, 0.687, 4.29], [10.588, 5.738, 7.09], [3.659, 2.814, 2.853], [9.32, 4.216, 10.408], [8.539, 3.117, 8.149], [6.831, 4.25, 6.493], [9.073, 8.768, 4.302], [1.534, 9.398, 1.422], [1.56, 9.99, 9.508], [7.816, 7.393, 0.408], [7.129, 10.032, 6.001], [3.522, 6.314, 7.943], [2.533, 0.514, 2.678], [8.704, 1.52, 3.262], [8.202, 0.639, 10.59], [6.026, 4.572, 0.866], [3.086, 8.829, 7.763], [8.873, 4.518, 2.151], [4.665, 8.895, 1.787], [10.765, 0.224, 2.229], [2.014, 7.026, 0.455], [6.317, 3.924, 3.844], [0.732, 7.834, 8.574], [6.691, 5.802, 9.47], [6.121, 9.845, 10.834], [1.991, 4.944, 9.815], [7.728, 7.018, 3.038], [2.695, 3.849, 7.552], [9.282, 6.807, 9.056]], "Si": [[2.021, 2.403, 7.339], [1.585, 9.171, 8.084], [1.879, 5.419, 0.481], [3.178, 4.905, 8.673], [7.974, 3.096, 6.641], [10.126, 1.681, 2.535], [4.195, 7.688, 7.328], [8.798, 7.968, 10.159], [1.054, 8.382, 2.689], [8.428, 7.222, 4.457], [7.293, 10.506, 9.856], [0.181, 5.993, 5.486], [5.489, 5.261, 10.399], [6.527, 0.329, 6.891], [5.646, 4.148, 5.339], [1.217, 0.724, 9.658], [10.323, 7.171, 7.807], [5.815, 10.054, 1.594], [9.902, 4.084, 0.993], [3.971, 1.235, 2.842], [1.388, 0.106, 1.67], [4.215, 1.385, 5.718]], "Ti": [[3.869, 7.226, 1.677], [10.536, 9.316, 5.426]]}}, "run_times": ["melt and quench on the learned potential PET-MAD-S 1.6 (with VASP's single points, to correct its pressure), 6 runs (99 to 102 atoms): 2,831 to 6,957 s each on 4 vCPUs (AMD EPYC, Intel Xeon).", "r²SCAN+rVV10 relaxation in VASP, 6 runs (99 to 102 atoms): 307 to 803 s each on 16 vCPUs (AMD EPYC).", "r²SCAN response to a field in VASP, 4 runs (99 to 102 atoms): 865 to 1,199 s each on 16 vCPUs (AMD EPYC).", "r²SCAN+rVV10 force constants in VASP, 4 runs (99 to 102 atoms): 607 to 710 s each on 16 vCPUs (AMD EPYC).", "r²SCAN+rVV10 elastic constants in VASP, 6 runs (99 to 102 atoms): 629 to 2,179 s each on 16 vCPUs (AMD EPYC, Intel Xeon).", "HSE06 levels in VASP, 4 runs (99 to 102 atoms): 164 to 192 s each on 16 vCPUs (AMD EPYC, Intel Xeon).", "r²SCAN optical spectrum in VASP, 4 runs (99 to 102 atoms): 364 to 1,126 s each on 16 vCPUs (AMD EPYC, Intel Xeon).", "r²SCAN response to a field in VASP (again, by damped steps, as the Born charges had missed their sum rule) (102 atoms): 2,172 s on 16 vCPUs (AMD EPYC)."]}